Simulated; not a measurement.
{"formula": "Mg(BF4)F", "space_group": "C2/c", "property": "Seebeck coefficient against doping and temperature", "of": {"carriers": "holes"}, "method": {"name": "Boltzmann equation at a constant relaxation time, on r²SCAN's bands with spin–orbit coupling", "program": "The DFT code and BoltzTraP2 26.3.1", "known_error": "In our only tests with gaps over 1 eV in r²SCAN, on three oxides and TiCoSb, whose gaps reach 2.2 eV, it fell short of all 14 measured coefficients, typically by a third."}, "notes": ["BoltzTraP2 interpolated the bands from 117 k-points that symmetry leaves distinct, and misses further points near the edges by about 1 meV.", "Each mass is that of one parabolic band with as many holes and the same conductivity or Seebeck coefficient.", "The values without an axis are for grains of all orientations side by side. In so low a symmetry the axes are the conductivity's principal ones, which are found anew at each doping and temperature.", "While one sign of carrier conducts, the coefficient depends on how the relaxation time changes with energy, and not on its length. The second set of values has scattering in proportion to the density of states, which in doped crystals missed measurements by more, nearly always falling short, and sometimes had the wrong sign.", "Doping only moves the Fermi level in the static crystal's bands, which is crude at 10²¹ per cm³. Phonon drag and polarons are left out, and whether the crystal can be so doped or so heated isn't calculated.", "The remaining notes are on the crystal's structure and ground state.", "The gap of a halide in r²SCAN is typically 25 to 35% too narrow, by our tests."], "caution": "Some of these results are doubtful; see the notes after them.", "structure": {"cell": {"a": 7.327, "b": 7.101, "c": 7.19, "beta": 119.55}, "sites": [["Mg", "4a", 0, 0, 0], ["B", "4e", 0, 0.3886, 0.25], ["F", "4e", 0, 0.9233, 0.25], ["F", "8f", -0.0049, 0.2749, 0.0875], ["F", "8f", 0.1786, 0.5019, 0.3365]], "relaxed_in": "r²SCAN", "starting_structure": "a calculated one from the Alexandria database"}, "values": {"net_doping_per_cm3": [1e+18, 1e+19, 1e+20, 1e+21], "seebeck_coefficient_microvolt_per_K": {"300 K": [849, 650, 452, 252], "600 K": [893, 694, 496, 297], "900 K": [912, 714, 515, 316]}, "seebeck_coefficient_with_scattering_by_density_of_states_microvolt_per_K": {"300 K": [835, 636, 438, 241], "600 K": [890, 692, 493, 295], "900 K": [912, 713, 515, 316]}, "seebeck_coefficient_by_axis_microvolt_per_K": {"best conducting": {"300 K": [842, 644, 445, 246], "600 K": [880, 682, 483, 284], "900 K": [898, 700, 501, 302]}, "second": {"300 K": [856, 658, 459, 259], "600 K": [895, 697, 498, 299], "900 K": [915, 717, 518, 318]}, "third": {"300 K": [865, 666, 468, 271], "600 K": [939, 741, 542, 344], "900 K": [952, 753, 555, 356]}}, "conductivity_over_relaxation_time_1e18_per_ohm_m_s": {"300 K": [0.00059, 0.0059, 0.059, 0.56], "600 K": [0.00032, 0.0032, 0.032, 0.31], "900 K": [0.00022, 0.0022, 0.022, 0.22]}, "conductivity_over_relaxation_time_by_axis_1e18_per_ohm_m_s": {"best conducting": {"300 K": [0.001, 0.01, 0.1, 0.96], "600 K": [0.00052, 0.0052, 0.052, 0.5], "900 K": [0.00034, 0.0034, 0.034, 0.33]}, "second": {"300 K": [0.00058, 0.0058, 0.058, 0.55], "600 K": [0.00033, 0.0033, 0.033, 0.32], "900 K": [0.00023, 0.0023, 0.023, 0.22]}, "third": {"300 K": [0.00017, 0.0017, 0.017, 0.16], "600 K": [0.00012, 0.0012, 0.012, 0.12], "900 K": [0.0001, 0.001, 0.01, 0.1]}}, "fermi_level_below_the_valence_band_top_eV": {"300 K": [-0.22, -0.16, -0.1, -0.04], "600 K": [-0.48, -0.36, -0.24, -0.12], "900 K": [-0.75, -0.57, -0.39, -0.21]}, "conductivity_mass_in_electron_masses": {"300 K": [48, 48, 48, 50], "600 K": [87, 87, 87, 90], "900 K": [130, 130, 130, 130]}, "seebeck_mass_in_electron_masses": {"300 K": [16, 16, 16, 15], "600 K": [11, 11, 11, 11], "900 K": [8.5, 8.5, 8.5, 8.3]}, "highest_power_factor_over_relaxation_time_1e10_W_per_m_K2_s": {"300 K": 3.6, "600 K": 2.7, "900 K": 2.2}, "doping_at_that_power_factor_per_cm3": {"300 K": 1e+21, "600 K": 1e+21, "900 K": 1e+21}, "seebeck_coefficient_at_that_power_factor_microvolt_per_K": {"300 K": 252, "600 K": 297, "900 K": 316}, "gap_of_these_bands_eV": 8.48}, "ground_state": {"method": "r²SCAN", "program": "dft", "energy_above_hull_meV_per_atom": 16, "magnetic_order": "none"}, "notes_on_the_results": {"notes": ["The holes are so heavy that they may hop rather than move in bands, which the calculation assumes.", "The bands have a gap of 8.48 eV, against a gap of 8.48 eV without spin–orbit coupling.", "Within 0.3 eV of their top, the valence bands have maxima at the zone-boundary point k = (0.5, 0.5, 0) (one valley), at the zone-boundary point k = (0, 0, 0.5) (one valley, 0.04 eV lower), at the zone-boundary point k = (0, 1, 0) (one valley, 0.11 eV lower) and at the zone-boundary point k = (1, 0, −0.5) (one valley, 0.15 eV lower). Here k is in the reciprocal axes of the conventional cell. Valleys with a barrier of under 15 meV between them count as one.", "The highest power factor is sought among the dopings of 10¹⁷ to 10²¹ per cm³ that give the coefficient the carriers' own sign, and leave the Fermi level within 0.5 eV of the gap. At 300, 600 and 900 K it is still rising at one of those limits."]}, "run_times": {"this_property": ["r²SCAN+SOC single point with band energies, 3 runs (14 atoms, 64 k-points): from 8 s (bands at 5 k-points) to 18 s (bands at 70 k-points) on 16 vCPUs (AMD EPYC), summing to 41 s.", "BoltzTraP2, band interpolation and Boltzmann transport (14 atoms, 7 bands, 117 irreducible k-points): 6 s on 4 vCPUs (Intel Xeon).", "BoltzTraP2, band interpolation and search for valleys (14 atoms, 7 bands, 117 irreducible k-points): 4 s on 4 vCPUs (Intel Xeon).", "Together these used 12 vCPU-minutes."]}}